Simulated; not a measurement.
{"formula": "La2Co3RuSi4", "space_group": "P-4m2", "property": "orbital make-up of the electronic states", "method": {"name": "r²SCAN, with Löwdin's projections of the states", "program": "our DFT code", "known_error": "In our tests on 61 crystals, our DFT code and VASP agreed within 0.05 eV on a centre and 1 point on a share nine times in ten, but another choice of orbitals often changes a share by 10 to 60% of itself, and typically moves a centre by 0.1 eV, or by 0.3 for an early metal's d and 0.7 for a metal's p."}, "notes": ["Our DFT code projects the states on free atoms' orbitals, made orthogonal by Löwdin's method, and our own script averages over energy, so counts and shares are approximate.", "A shell's centre is the mean energy of the middle 80% of its filled states, over all its element's atoms, and its marks are the means around their 10% and 90% points. Its count includes its share of the bonds, so a formally empty shell has one too.", "Energies are from the Fermi level, and states are counted down to −12 eV, or −17 for La 5d and Si 3p. A shell may have gaps between its marks, so its centre is a mean and needn't be a level. Weight in a distant band can pull a mark far out, and the centre too.", "Densities of states are of both spins, and are converged to about 5%, except beside narrow peaks and in dips. Those at the Fermi level are averaged over about 0.1 eV, so beside a steep edge they take in its tail.", "The rest of the states lies in shells that aren't named, such as most elements' outer s, or in no orbital, as between the atoms. Most metals' empty p shells aren't projected on, so their neighbours' counts and shares take in part of that weight.", "The d shell of La is wide enough to take in part of the neighbours' states, so its weight in the filled states and at the Fermi level can be too high.", "The f shell of La is empty in the free atom, so its count is mixed in from other states, and its weight in the filled states and at the Fermi level depends much on the projection.", "The remaining notes are on the crystal's structure and ground state.", "r²SCAN puts the magnetic metals Cr, Fe and Co too low in energy beside many of their compounds, so one that has been made can seem unstable, most of all where that element is among its competing phases.", "r²SCAN can give a metal moments that are too large, or that the real one lacks, and can choose the wrong order."], "caution": "The crystal's structure or ground state is in some doubt; see the notes after the results.", "values": {"filled_shells": {"La 5d": {"electrons_per_atom": 2.3, "centre_eV": -2.89, "lower_mark_eV": -8.1, "upper_mark_eV": -0.4}, "La 4f": {"electrons_per_atom": 0.2, "centre_eV": -2.01, "lower_mark_eV": -5.3, "upper_mark_eV": -0.3}, "Co 3d": {"electrons_per_atom": 8.0, "centre_eV": -1.87, "lower_mark_eV": -3.6, "upper_mark_eV": -0.7}, "Ru 4d": {"electrons_per_atom": 7.5, "centre_eV": -2.86, "lower_mark_eV": -5.3, "upper_mark_eV": -1.0}, "Si 3p": {"electrons_per_atom": 2.9, "centre_eV": -3.33, "lower_mark_eV": -6.3, "upper_mark_eV": -1.2}}, "states_at_the_fermi_level_per_eV_per_atom": 0.59, "mean_states_per_eV_per_atom_in_ranges_from_the_fermi_level": {"−1.5 to 0 eV": 1.0, "−0.3 to 0 eV": 0.54, "0 to 0.3 eV": 0.53, "0 to 1.5 eV": 0.58}, "shares_at_the_fermi_level_percent": {"Co 3d": 33, "La 5d": 26, "Si 3p": 21, "Ru 4d": 7, "La 4f": 3, "the rest": 11}, "states_at_the_fermi_level_per_eV_per_atom_of_its_element": {"La 5d": 0.76, "La 4f": 0.075, "Co 3d": 0.64, "Ru 4d": 0.44, "Si 3p": 0.3}}, "structure": {"cell": {"a": 4.069, "c": 10.038}, "sites": [["La", "2g", 0, 0.5, 0.2436], ["Co", "1a", 0, 0, 0], ["Co", "1b", 0.5, 0.5, 0], ["Co", "1c", 0.5, 0.5, 0.5], ["Ru", "1d", 0, 0, 0.5], ["Si", "2g", 0, 0.5, 0.6123], ["Si", "2g", 0, 0.5, 0.896]], "relaxed_in": "r²SCAN", "starting_structure": "a calculated one, made by putting other elements into a structure from the Materials Project or the Crystallography Open Database and relaxing it with the learned potential PET-OMat"}, "ground_state": {"method": "r²SCAN", "program": "our DFT code", "energy_above_hull_meV_per_atom": 6, "magnetic_order": "ferromagnetic", "kind_of_order_is_decided_in_this_method": false}, "notes_on_the_results": {"notes": ["Within 1.5 eV of the Fermi level the density of states, per eV and atom and averaged over about 0.1 eV, is highest (1.70) at −1.40 eV. It stays above half of that from −2.12 to −0.78 eV, which reaches beyond those 1.5 eV. Within 1.5 eV of the Fermi level it is lowest (0.42) at +0.40 eV.", "The remaining notes are on the crystal's structure and ground state.", "The magnetic order is undecided, since the lowest states are too close to rank with confidence."]}, "run_times": {"this_property": ["Our DFT code, r²SCAN single point with density of states, 2 runs (10 atoms, 1,792-point k-mesh for the density of states, spin-polarised): 68 s (324 k-points) and 96 s (1,014 k-points) on 16 vCPUs (AMD EPYC)."]}}